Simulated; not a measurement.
{"formula": "ZrPt7", "space_group": "I4/mmm", "property": "relaxed structure and formation energy", "method": {"name": "r²SCAN", "program": "our DFT code", "known_error": "On alloys and other crystals with few anions or none in our tests, it missed measured formation enthalpies by 0.05 eV per atom and volumes by 1.5% on average. Its competing phases and elements may have used any of our builds. Put on one zero, their energies agreed within 0.13 meV per atom in nine of ten, but about one magnetic run in fifty ended in another state."}, "notes": ["A learned potential took the relaxation's first steps, and DFT finished it. No distortion of lower symmetry was looked for, except any that an order of spins or orbitals brings, so the crystal may be unstable against one.", "The values with spin–orbit coupling rest on a further run, with no atom moved. All the others leave it out. In our tests on six compounds, our DFT code and VASP differed by 0.01 eV per atom on average in the coupling's effect on the formation energy.", "The hull is built from a list of measured and predicted phases of these elements, in the same method. Most of those were relaxed by a learned potential and then loosely by DFT, which in a few left the potential's cell as it was.", "In our tests the cohesive energies of 22 transition metals missed by 0.4 eV per atom on average, and a compound carries its elements' errors in proportion.", "The states at the Fermi level are averaged over about 0.1 eV.", "A label such as Pt1 counts that element's sites, in the structure's order.", "The formation energy is relative to ω-Zr (lower in r²SCAN than its usual form) and fcc Pt.", "Our list of phases has no other structure of this formula, so none was compared."], "values": {"formation_energy_eV_per_atom": -0.573, "energy_above_hull_meV_per_atom": 29, "cohesive_energy_eV_per_atom": 6.25, "band_gap_eV": 0.0, "states_at_fermi_level_per_eV_per_atom": 0.94, "unenhanced_sommerfeld_coefficient_mJ_per_K2_per_mol_of_atoms": 2.21, "density_g_per_cm3": 19.11, "volume_Å3_per_atom": 15.82, "magnetic_order": "none", "formation_energy_with_spin_orbit_eV_per_atom": -0.55, "band_gap_with_spin_orbit_eV": 0.0, "states_at_fermi_level_with_spin_orbit_per_eV_per_atom": 0.88, "dimensions_of_bonding": 3, "is_polar": false, "nearest_neighbours_Å": {"Pt–Pt": 2.79, "Zr–Pt": 2.81}, "neighbours": {"Zr": "12 Pt at 2.81 Å [cuboctahedron]", "Pt1": "8 Pt at 2.81 Å and 4 Zr at 2.81 Å [cuboctahedron]", "Pt2": "12 Pt (4 at 2.79, 4 at 2.81 and 4 at 2.89 Å) [cuboctahedron]", "Pt3": "10 Pt (2 at 2.79, 6 at 2.81 and 2 at 2.89 Å) and 2 Zr at 2.81 Å [cuboctahedron]"}, "shortest_distances_of_other_pairs_Å": {"Zr–Zr": 3.97}, "lowest_mixture_of_other_formulas": [{"formula": "ZrPt8", "space_group": "I4/mmm", "share_of_atoms": 0.9, "formation_energy_eV_per_atom": -0.544, "structure_is_from": "the Materials Project"}, {"formula": "ZrPt3", "space_group": "P6_3/mmc", "share_of_atoms": 0.1, "formation_energy_eV_per_atom": -1.119, "structure_is_from": "the Materials Project"}], "energy_above_that_mixture_meV_per_atom": 29}, "structure": {"cell": {"a": 3.973, "c": 16.033}, "sites": [["Zr", "2a", 0, 0, 0], ["Pt", "2b", 0, 0, 0.5], ["Pt", "4e", 0, 0, 0.2544], ["Pt", "8g", 0, 0.5, 0.1238]], "relaxed_in": "r²SCAN", "before_relaxation": {"source": "a calculated one from the Alexandria database", "space_group": "I4/mmm", "cell": {"a": 4.005, "c": 16.182}, "sites": [["Zr", "2a", 0, 0, 0], ["Pt", "2b", 0, 0, 0.5], ["Pt", "4e", 0, 0, 0.2547], ["Pt", "8g", 0, 0.5, 0.1239]]}}, "notes_on_the_results": {"notes": ["The relaxed crystal is itself among the listed phases, one from Alexandria.", "No lower state came from starting with parallel or opposed spins."]}, "run_times": {"relaxation_and_ground_state": ["The learned potential PET-MAD, first guess at the structure, which DFT may not use (8 atoms): 9 s on 4 vCPUs (Intel Xeon).", "Our DFT code, r²SCAN single point, 20 runs (8 atoms): from 6 s (243 k-points, light settings) to 28 s (243 k-points, spin-polarised, light settings) on 4 vCPUs (AMD EPYC), summing to 4.4 min.", "Our DFT code, r²SCAN relaxation (8 atoms, 400 k-points, 5 steps): 20 s on 4 vCPUs (AMD EPYC).", "Our DFT code, r²SCAN relaxation (8 atoms, 675 k-points, 4 steps): 9 s on 16 vCPUs (AMD EPYC).", "Our DFT code, r²SCAN single point with band energies (8 atoms, 400 k-points, bands at 157 k-points): 23 s on 4 vCPUs (AMD EPYC).", "Our DFT code, r²SCAN single point with density of states (8 atoms, 144 k-points, 1,152-point k-mesh for the density of states): 16 s on 4 vCPUs (AMD EPYC).", "Our DFT code, r²SCAN+SOC single point with density of states (8 atoms, 144 k-points, 1,152-point k-mesh for the density of states): 18 s on 16 vCPUs (AMD EPYC).", "Together these used 29 vCPU-minutes."]}}